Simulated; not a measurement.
{"property": "formation energy and charge levels of a defect in a 2D semiconductor or insulator", "host": "monolayer GaS (GaSe type)", "formula": "GaS", "defect": "a vacancy on a site of Ga beside a vacancy on a site of S", "symbol": "v_Ga–v_S", "series": ["Atoms on a site of Ga, beside a vacancy on a site of S, in monolayer GaS, with what is put in changing", "Monolayers with a vacancy on the site of a cation beside a vacancy on the site of an anion, with the host changing"], "method": "Plane-wave PAW DFT in our DFT code, on a free-standing monolayer that repeats only in its plane, with no symmetry and no vibrations. r²SCAN+rVV10 made 70 rough relaxations in a cell of 48 sites at one k-point, from different sites, remade bonds, random moves and net spins, and from the lowest neutral shapes among 120 relaxations in a learned potential. The search had no starts from the learned potential PET-MAD. In 3,051 other cases its starts gave a neutral form over 0.1 eV (4% of a typical gap) below the other first starts' in 1.0%, and such a form of another defect in 2.4%. That test covered only neutral states. r²SCAN+rVV10 relaxed the lowest few at each charge in the main cell of 144 sites at Γ, and HSE06, which has no dispersion here, relaxed the lowest few of those, and each charge's shape at the next. r²SCAN+rVV10 also tried HSE06's lowest. rev-vdW-DF2 relaxed only r²SCAN+rVV10's lowest, or failing that HSE06's. Each of these three functionals has its own lattice, which is held. Forces were brought under 0.025 eV/Å. The charges from −2 to +2 were tried. The screened hybrid is a single point on HSE06's structure. It is r²SCAN with a share of exact exchange that follows the sheet's calculated screening, from 15% at short range to 100% at long range. Spin–orbit coupling is only in the values that name it, which are single points with any moment along the normal. Each listed charge's lowest state in the main cell was tested by our DFT code's search for lower electronic states. A charged cell is corrected to a lone defect by our own form of the dielectric-slab correction (after Komsa and others, Phys. Rev. X 4, 031044), with r²SCAN+rVV10's static polarisabilities and the far atoms' potentials. The large cell has 256 sites.", "lab_check_and_known_error": "This kind missed its lab check for levels, sites and ionisation energies, and passed it for the type of doping. The levels were measured by tunnelling in Mo and W dichalcogenides on substrates, while these sheets are free, and are themselves uncertain by 0.1 to 0.35 eV. With spin–orbit shifts added, HSE06's one-electron levels missed 21 measured depths by 0.30 eV on average (14% of the gap, against a mark of 10%), mostly by being shallower, and ordered 87% of clearly different pairs rightly. Its charge transition levels missed 12 by 0.29 eV (15%), the screened hybrid's by 0.27 (14%), and both ordered only 55% rightly. HSE06 had the measured type of doping in 24 of 26 cases, and the site, shape or spin in 10 of 14, some of them measured on thicker crystals, and two hosts' ionisation energies missed by 3% on average. Before doubtful measurements were set aside those were 25 of 29, 10 of 15 and, for three hosts, 6%. No formation energy was checked against a measurement. In r²SCAN+rVV10, and mostly in Mo and W dichalcogenides, a cell about twice as large moved formation energies and levels by 0.02 eV on average (under 1% of the mean energy or gap), though a shallow carrier's can move by 0.2. In that functional VASP repeated 49 formation energies to 0.02 eV on average (0.7% of their mean size), and 99 levels to under 0.01 eV (0.3% of the gap). In 59 cases from across this kind, a search with three times the starts found an HSE06 state that was over 0.1 eV lower (4% of a typical gap) at 10 of 195 charges, by up to 0.85 eV, though at none in a Mo or W dichalcogenide.", "definitions": "A defect counts as named while its guests stay near their sites and no other atom leaves its own by most of a bond. Other defects of the same atoms, such as swaps, weren't searched in full. Charge transition levels are thermodynamic, between the lowest shapes and spins found at each charge, and include the weakly screened energy of charging a sheet in vacuum. Of the band gaps, only the screened hybrid's and G₀W₀'s have that energy too, so a level just beyond another method's edge (a negative depth) can be inside a free sheet's gap. The screened hybrid's depths can be a few tenths of an eV too large, as its gap is mostly wider than G₀W₀'s and lacks spin–orbit coupling. A substrate or a dielectric would narrow the gap, and make donors and acceptors shallower. A carrier spreads over the cell if its mean weight on the outer half of the atoms is over 60% of that on all. A charge that is only such a carrier isn't counted, and a method that doesn't hold a charge has no value for its levels. A defect that is positive at mid-gap acts as a donor, and one that is negative as an acceptor, while a neutral one may still be a deep trap. There two charges are given where a level lies within 0.1 eV, and a neutral defect's spread carrier counts as given up. The screening length is 2π times the in-plane polarisability. One-electron levels are Kohn–Sham eigenvalues above that method's valence band, aligned by the far atoms with no charge correction. They're among the ten bands on either side of the last filled one, less those that spread over the cell. Without spin or spin–orbit coupling each holds two electrons. HSE06's solid reservoirs have r²SCAN+rVV10's cells, which are scaled to its own minimum unless they hold layers, chains or molecules. In a limit that is rich in one of the host's elements, the monolayer sets the other's, and no further compound is considered. A method in which the monolayer is unstable against its elements has no such limits. Heights count from the bent sheet, and nearest atoms are in Å from the defect's middle, with z along the normal. Moments are Hirshfeld's. A small v is a vacancy.", "notes": [], "host_values": {"lattice_constants_Å": {"HSE06": [3.598], "r²SCAN+rVV10": [3.577], "rev-vdW-DF2": [3.61]}, "bonds_in_HSE06_Å": {"Ga–S": [2.33], "Ga–Ga": [2.46]}, "band_gap_eV": {"HSE06": 3.24, "screened hybrid": 4.29, "r²SCAN+rVV10": 2.81, "rev-vdW-DF2": 2.43, "r²SCAN+rVV10 with spin–orbit coupling": 2.8, "G₀W₀ from r²SCAN, on HSE06's structure": 4.25}, "valence_band_from_the_vacuum_eV": {"HSE06": -6.78, "screened hybrid": -7.34, "r²SCAN+rVV10": -6.49, "rev-vdW-DF2": -6.45, "r²SCAN+rVV10 with spin–orbit coupling": -6.49}, "static_screening_length_in_r²SCAN+rVV10_Å": 32.8, "carriers_trapped_by_the_perfect_sheet": {"about": "In the same cells and methods, the sheet with no defect was searched for a pair of holes or of electrons that traps itself, from joined atoms and broken bonds, and in HSE06 for a single carrier, from a few distortions. A positive depth means that they are lower trapped than in the band, and a negative one that the state is metastable. No barrier to trapping was calculated, and none of this was checked against a measurement.", "states": [{"carriers": "two electrons", "structure_in_HSE06": "Of the host's atoms, these have drawn together: Ga–Ga from 4.36 to 2.71 Å. Of the host's atoms, these have drawn apart: Ga–S from 2.33 to 3.26 Å and Ga–S from 2.33 to 3.27 Å.", "transition": "(0/-2)", "below_the_conduction_band_eV": {"HSE06": -0.64, "screened hybrid": -0.13, "r²SCAN+rVV10": -0.77}}, {"carriers": "a hole", "structure_in_HSE06": "No bond is made or broken. The largest moment is 0.12 μB, on Ga.", "transition": "(+1/0)", "above_the_valence_band_eV": {"HSE06": -0.27, "screened hybrid": 0.25}}, {"carriers": "two holes", "structure_in_HSE06": "Of the host's atoms, these have drawn apart: Ga–Ga from 2.46 to 4.32 Å.", "transition": "(+2/0)", "above_the_valence_band_eV": {"HSE06": -0.43, "screened hybrid": 0.01, "r²SCAN+rVV10": -0.83}}]}, "formation_energy_eV_per_formula_unit": {"HSE06": -1.55, "r²SCAN+rVV10": -1.46, "rev-vdW-DF2": -1.28}}, "formation_energy_when_neutral_eV": {"from solid Ga (Cmce) and α-S": {"HSE06": 4.95, "r²SCAN+rVV10": 4.98, "rev-vdW-DF2": 4.45, "r²SCAN+rVV10 in the large cell": 5.01}, "Ga-rich": {"HSE06": 3.4, "r²SCAN+rVV10": 3.52, "rev-vdW-DF2": 3.17}, "S-rich": {"HSE06": 3.4, "r²SCAN+rVV10": 3.52, "rev-vdW-DF2": 3.17}}, "energy_to_part_it_into_its_two_neutral_defects_eV": {"HSE06": 1.66, "r²SCAN+rVV10": 1.5, "rev-vdW-DF2": 1.29}, "charge_with_the_Fermi_level_at_mid_gap": {"HSE06": "-1", "screened hybrid": "0 or -1", "r²SCAN+rVV10": "-1", "rev-vdW-DF2": "-1"}, "charges_stable_within_the_gap": {"HSE06": [1, 0, -1], "screened hybrid": [1, 0, -1, -2]}, "charge_transition_levels": [{"transition": "(+2/+1)", "from_the_vacuum_eV": {"HSE06": -7.42, "screened hybrid": -7.46, "r²SCAN+rVV10": -7.35, "rev-vdW-DF2": -7.35, "r²SCAN+rVV10 with spin–orbit coupling": -7.35, "r²SCAN+rVV10 in the large cell": -7.35}, "above_the_valence_band_eV": {"HSE06": -0.64, "screened hybrid": -0.12, "r²SCAN+rVV10": -0.86, "rev-vdW-DF2": -0.91, "r²SCAN+rVV10 with spin–orbit coupling": -0.86, "r²SCAN+rVV10 in the large cell": -0.86}, "below_the_conduction_band_eV": {"HSE06": 3.88, "screened hybrid": 4.41, "r²SCAN+rVV10": 3.67, "rev-vdW-DF2": 3.33, "r²SCAN+rVV10 with spin–orbit coupling": 3.66, "r²SCAN+rVV10 in the large cell": 3.66}, "notes_on_the_results": {"caution": ["In HSE06 and the screened hybrid the perfect sheet's own level for trapped holes is deeper than this one or within 0.2 eV of it, so in this step the defect holds them little better, if at all."]}}, {"transition": "(+1/0)", "from_the_vacuum_eV": {"HSE06": -5.54, "screened hybrid": -5.66, "r²SCAN+rVV10": -5.72, "rev-vdW-DF2": -5.79, "r²SCAN+rVV10 with spin–orbit coupling": -5.72, "r²SCAN+rVV10 in the large cell": -5.74}, "above_the_valence_band_eV": {"HSE06": 1.23, "screened hybrid": 1.68, "r²SCAN+rVV10": 0.78, "rev-vdW-DF2": 0.65, "r²SCAN+rVV10 with spin–orbit coupling": 0.77, "r²SCAN+rVV10 in the large cell": 0.76}, "below_the_conduction_band_eV": {"HSE06": 2.01, "screened hybrid": 2.62, "r²SCAN+rVV10": 2.03, "rev-vdW-DF2": 1.78, "r²SCAN+rVV10 with spin–orbit coupling": 2.03, "r²SCAN+rVV10 in the large cell": 2.05}}, {"transition": "(0/-1)", "from_the_vacuum_eV": {"HSE06": -5.27, "screened hybrid": -5.28, "r²SCAN+rVV10": -5.3, "rev-vdW-DF2": -5.43, "r²SCAN+rVV10 with spin–orbit coupling": -5.3, "r²SCAN+rVV10 in the large cell": -5.31}, "above_the_valence_band_eV": {"HSE06": 1.51, "screened hybrid": 2.06, "r²SCAN+rVV10": 1.19, "rev-vdW-DF2": 1.02, "r²SCAN+rVV10 with spin–orbit coupling": 1.19, "r²SCAN+rVV10 in the large cell": 1.19}, "below_the_conduction_band_eV": {"HSE06": 1.73, "screened hybrid": 2.24, "r²SCAN+rVV10": 1.62, "rev-vdW-DF2": 1.41, "r²SCAN+rVV10 with spin–orbit coupling": 1.61, "r²SCAN+rVV10 in the large cell": 1.62}}, {"transition": "(-1/-2)", "from_the_vacuum_eV": {"HSE06": -3.39, "screened hybrid": -3.53, "r²SCAN+rVV10": -3.43, "rev-vdW-DF2": -3.54, "r²SCAN+rVV10 with spin–orbit coupling": -3.43, "r²SCAN+rVV10 in the large cell": -3.43}, "above_the_valence_band_eV": {"HSE06": 3.38, "screened hybrid": 3.81, "r²SCAN+rVV10": 3.07, "rev-vdW-DF2": 2.9, "r²SCAN+rVV10 with spin–orbit coupling": 3.06, "r²SCAN+rVV10 in the large cell": 3.06}, "below_the_conduction_band_eV": {"HSE06": -0.14, "screened hybrid": 0.48, "r²SCAN+rVV10": -0.26, "rev-vdW-DF2": -0.47, "r²SCAN+rVV10 with spin–orbit coupling": -0.26, "r²SCAN+rVV10 in the large cell": -0.25}}], "agreement_of_the_methods": "HSE06, r²SCAN+rVV10 and rev-vdW-DF2 agree on the sign of the formation energy from the elements, and span 0.53 eV, or 11% of the largest. HSE06, screened hybrid, r²SCAN+rVV10 and rev-vdW-DF2 agree on its charge at mid-gap, though a level lies close to there. From the vacuum, the 4 functionals' (+2/+1) levels span 0.11 eV, or 3% of HSE06's gap. From the vacuum, the 4 functionals' (+1/0) levels span 0.25 eV, or 8% of HSE06's gap. From the vacuum, the 4 functionals' (0/-1) levels span 0.16 eV, or 5% of HSE06's gap. From the vacuum, the 4 functionals' (-1/-2) levels span 0.15 eV, or 5% of HSE06's gap.", "states": [{"charge": 2, "method": "HSE06", "net_spin_μB": 1, "structure": "One S lies 1.06 Å inwards and 0.57 Å sideways from a site of S, with 3 Ga at 2.36, 2.40 and 2.44 Å. A site of Ga is empty, and around it Ga–S is 3.96 Å, against 4.09 Å in the perfect sheet. A site of S is empty, and around it Ga–Ga is 4.53 Å, against 3.60 Å in the perfect sheet. The sheet bends by 0.3 Å across the cell.", "largest_moments_μB": ["Ga 0.22", "Ga 0.15", "S 0.11", "S 0.10", "S 0.10", "S 0.09", "S 0.08"], "Bader_charges_e": ["S -0.90"], "one_electron_levels_in_the_gap_eV": {"HSE06": ["2.14: up, empty, 72% on Ga, 28% on S", "2.74: up, empty, 71% on Ga, 29% on S", "3.14: up, empty, 54% on Ga, 46% on S", "0.98: down, empty, 55% on S, 45% on Ga", "2.15: down, empty, 72% on Ga, 28% on S", "2.74: down, empty, 71% on Ga, 29% on S", "3.14: down, empty, 54% on Ga, 46% on S"], "r²SCAN+rVV10 with spin–orbit coupling": ["0.29: empty", "1.61 (×2): empty", "2.24 (×2): empty", "2.64 (×2): empty"]}, "charge_correction_eV": 3.04, "nearest_atoms": ["S -0.57 -0.77 1.19", "Ga 0.37 -0.33 -0.93", "S 2.58 -1.05 2.28", "Ga -2.81 0.00 0.85", "Ga -0.97 -3.16 0.90", "Ga 3.01 3.22 1.29", "Ga -1.51 3.31 1.02", "S -2.72 -4.10 2.13", "S -4.46 -1.09 2.09", "S 0.72 -4.19 2.14", "S 2.41 -1.08 -1.77", "S -2.83 1.93 2.21", "Ga 2.65 -3.11 1.52", "S -1.03 5.09 2.35", "S 0.70 1.81 -1.83"]}, {"charge": 1, "method": "HSE06", "net_spin_μB": 0, "structure": "One S lies 1.07 Å inwards and 0.59 Å sideways from a site of S, with 3 Ga at 2.38 (×2) and 2.46 Å. A site of Ga is empty, and around it Ga–S is 4.02 Å, against 4.09 Å in the perfect sheet. A site of S is empty, and around it Ga–Ga is 4.52 Å, against 3.60 Å in the perfect sheet. The sheet bends by 0.3 Å across the cell.", "Bader_charges_e": ["S -0.90"], "one_electron_levels_in_the_gap_eV": {"HSE06": ["0.25: filled, 69% on S, 31% on Ga", "2.16: empty, 72% on Ga, 28% on S", "2.75: empty, 71% on Ga, 29% on S"], "r²SCAN+rVV10 with spin–orbit coupling": ["0.28 (×2): filled", "1.62 (×2): empty", "2.26 (×2): empty", "2.72 (×2): empty"]}, "charge_correction_eV": 0.76, "nearest_atoms": ["S -0.55 -0.77 1.19", "Ga 0.43 -0.36 -0.94", "S 2.59 -1.12 2.37", "Ga -2.78 -0.02 0.86", "Ga -0.91 -3.19 0.95", "Ga 3.00 3.20 1.27", "Ga -1.51 3.30 1.02", "S -2.73 -4.11 2.13", "S -4.45 -1.09 2.10", "S 0.72 -4.18 2.27", "S -2.83 1.93 2.21", "Ga 2.63 -3.14 1.39", "S -1.04 5.09 2.34", "Ga 4.38 -0.17 1.47", "S 0.69 1.81 -1.84"]}, {"charge": 0, "method": "HSE06", "net_spin_μB": 1, "structure": "One S lies 1.12 Å inwards and 0.64 Å sideways from a site of S, with 3 Ga at 2.39 (×2) and 2.45 Å. A site of Ga is empty, and around it Ga–S is 4.16 Å, against 4.09 Å in the perfect sheet. A site of S is empty, and around it Ga–Ga is 3.37 Å, against 3.60 Å in the perfect sheet. The sheet bends by 0.3 Å across the cell.", "largest_moments_μB": ["Ga 0.28", "Ga 0.25", "Ga 0.07", "Ga 0.07"], "Bader_charges_e": ["S -0.90"], "one_electron_levels_in_the_gap_eV": {"HSE06": ["0.27: up, filled, 70% on S, 30% on Ga", "0.76: up, filled, 68% on Ga, 32% on S", "2.88: up, empty, 68% on Ga, 32% on S", "0.28: down, filled, 70% on S, 30% on Ga", "1.85: down, empty, 72% on Ga, 28% on S", "3.21: down, empty, 62% on Ga, 38% on S"], "r²SCAN+rVV10 with spin–orbit coupling": ["0.09 (×2): filled", "0.33 (×2): filled", "0.55: filled", "1.32: empty", "2.43: empty", "2.71: empty", "2.77: empty"]}, "nearest_atoms": ["S -0.50 -0.77 1.10", "Ga 2.46 3.08 1.31", "Ga -0.91 3.12 1.16", "Ga 0.42 -0.33 -1.06", "Ga -2.74 0.00 0.84", "S 2.57 -1.17 2.40", "Ga -0.90 -3.18 0.89", "S -4.43 -1.08 2.08", "S -2.72 -4.10 2.09", "S -2.69 1.94 2.14", "S 4.24 2.02 2.41", "S 0.70 -4.20 2.23", "Ga 4.30 -0.15 1.46", "Ga 2.62 -3.15 1.36", "S -1.03 5.12 2.33", "S 2.53 5.14 2.37"]}, {"charge": -1, "method": "HSE06", "net_spin_μB": 0, "structure": "One S lies 1.15 Å inwards and 0.66 Å sideways from a site of S, with 3 Ga at 2.39, 2.41 and 2.43 Å. A site of Ga is empty, and around it Ga–S is 4.22 Å, against 4.09 Å in the perfect sheet. A site of S is empty, and around it Ga–Ga is 2.69 Å, against 3.60 Å in the perfect sheet. Of the host's atoms, these have drawn together: Ga–Ga from 3.60 to 2.69 Å. The sheet bends by 0.3 Å across the cell.", "Bader_charges_e": ["S -0.91"], "one_electron_levels_in_the_gap_eV": {"HSE06": ["0.17: filled, 66% on S, 34% on Ga", "0.32: filled, 71% on S, 29% on Ga", "0.74: filled, 62% on Ga, 38% on S"], "r²SCAN+rVV10 with spin–orbit coupling": ["0.19 (×2): filled", "0.38 (×2): filled", "0.65 (×2): filled"]}, "charge_correction_eV": 0.76, "nearest_atoms": ["S -0.48 -0.79 1.08", "Ga 2.10 3.01 1.38", "Ga -0.58 3.03 1.30", "Ga 0.43 -0.29 -1.10", "Ga -2.71 0.03 0.86", "Ga -0.90 -3.17 0.88", "S 2.56 -1.20 2.42", "S 4.11 2.02 2.39", "S -2.60 1.94 2.16", "S -4.42 -1.08 2.09", "S -2.72 -4.10 2.09", "Ga 4.25 -0.12 1.45", "S 0.69 -4.21 2.22", "Ga 2.61 -3.16 1.36", "S 2.50 5.15 2.35", "S -1.01 5.14 2.33"], "next_states_found": [{"higher_by_eV": {"HSE06": 0.2}, "net_spin_μB": 0, "structure": "A site of Ga is empty, and around it Ga–S is 4.70 Å, against 4.09 Å in the perfect sheet and S–S is 3.38 Å, against 3.60 Å in the perfect sheet. A site of S is empty, and around it Ga–Ga is 2.66 Å, against 3.60 Å in the perfect sheet. The two sites are 2.34 Å apart. Of the host's atoms, these have drawn together: Ga–Ga from 3.60 to 2.66 Å."}]}, {"charge": -2, "method": "HSE06", "net_spin_μB": 1, "structure": "A site of Ga is empty, and around it Ga–S is 4.16 Å, against 4.09 Å in the perfect sheet and S–S is 3.48 Å, against 3.60 Å in the perfect sheet. A site of S is empty, and around it Ga–Ga is 2.65 Å, against 3.60 Å in the perfect sheet. The two sites are 2.34 Å apart. Of the host's atoms, these have drawn together: Ga–Ga from 3.60 to 2.65 Å.", "largest_moments_μB": ["Ga 0.48", "S 0.14", "S 0.11", "S 0.11"], "one_electron_levels_in_the_gap_eV": {"HSE06": ["0.09 (×2): up, filled, 64% on S, 36% on Ga", "0.20: up, filled, 70% on S, 30% on Ga", "0.23: up, filled, 62% on S, 38% on Ga", "0.44: up, filled, 76% on S, 24% on Ga", "0.79: up, filled, 63% on Ga, 37% on S", "1.18: up, filled, 50% on Ga, 50% on S", "0.09 (×2): down, filled, 64% on S, 36% on Ga", "0.21: down, filled, 70% on S, 30% on Ga", "0.29: down, filled, 65% on S, 35% on Ga", "0.48: down, filled, 77% on S, 23% on Ga", "0.82: down, filled, 64% on Ga, 36% on S", "2.80: down, empty, 57% on Ga, 43% on S"], "r²SCAN+rVV10 with spin–orbit coupling": ["0.09 (×4): filled", "0.23 (×2): filled", "0.26: filled", "0.31: filled", "0.53: filled", "0.57: filled", "0.73 (×2): filled", "1.13: filled", "2.28: empty"]}, "charge_correction_eV": 3.12, "nearest_atoms": ["Ga -1.32 1.99 1.21", "Ga 1.32 1.99 1.21", "S -1.74 -2.07 2.29", "S 1.74 -2.07 2.29", "Ga 0.00 -0.96 -1.32", "S 3.34 1.06 2.22", "S -3.34 1.06 2.22", "Ga 3.45 -1.08 1.27", "Ga -3.45 -1.08 1.27", "Ga 1.78 -4.06 1.30", "Ga -1.78 -4.06 1.30", "S -1.74 4.14 2.23", "S 1.74 4.14 2.23"], "next_states_found": [{"higher_by_eV": {"HSE06": 0.68}, "net_spin_μB": 1, "structure": "One S lies 1.15 Å inwards and 0.64 Å sideways from a site of S, with 3 Ga at 2.38 and 2.41 (×2) Å. A site of Ga is empty, and around it Ga–S is 4.29 Å, against 4.09 Å in the perfect sheet. A site of S is empty, and around it Ga–Ga is 2.71 Å, against 3.60 Å in the perfect sheet. Of the host's atoms, these have drawn together: Ga–Ga from 3.60 to 2.71 Å. The sheet bends by 0.4 Å across the cell."}]}], "lowest_neutral_shapes_of_the_search": [{"method": "r²SCAN+rVV10, roughly, in the small cell", "above_the_lowest_eV": 0.0, "net_spin_μB": 1, "structure": "One S lies 1.10 Å inwards and 0.66 Å sideways from a site of S, with 3 Ga at 2.38 (×2) and 2.44 Å. A site of Ga is empty, and around it Ga–S is 4.09 Å, against 4.07 Å in the perfect sheet. A site of S is empty, and around it Ga–Ga is 3.33 Å, against 3.58 Å in the perfect sheet. The sheet bends by 0.2 Å across the cell."}, {"method": "r²SCAN+rVV10, roughly, in the small cell", "above_the_lowest_eV": 0.42, "net_spin_μB": 1, "structure": "A site of Ga is empty, and around it Ga–S is 4.39 and 4.42 Å, against 4.07 Å in the perfect sheet and S–S is 3.32 Å, against 3.58 Å in the perfect sheet. A site of S is empty, and around it Ga–Ga is 3.25 Å, against 3.58 Å in the perfect sheet. The two sites are 2.32 Å apart."}], "run_times": ["r²SCAN+rVV10 single point in our DFT code (48 atoms): 14 s on 4 vCPUs (AMD EPYC).", "r²SCAN+rVV10 rough relaxations of the search, up to eight in turn, in our DFT code, 16 runs (46 atoms): 43 to 899 s each on 4 vCPUs (AMD EPYC 9755).", "relaxations with a learned potential, and not DFT (46 atoms): 3 s on one shared H100.", "r²SCAN+rVV10 single point in our DFT code, 7 runs (142 to 144 atoms): 38 to 176 s each on 16 vCPUs (AMD EPYC, AMD EPYC 9755, Intel Xeon 6975P-C).", "r²SCAN+rVV10 relaxation in our DFT code, 9 runs (142 atoms): 115 to 322 s each on 16 vCPUs (AMD EPYC 9755, AMD EPYC 9845, Intel Xeon 6975P-C).", "HSE06 single point in our DFT code (144 atoms): 14 s on one H200.", "HSE06 relaxation in our DFT code, 13 runs (142 atoms): 12 to 35 s each on one H100.", "HSE06 search for a lower electronic state in our DFT code, 5 runs (142 atoms): 30 to 45 s each on one H100.", "r²SCAN+rVV10 search for a lower electronic state in our DFT code, 5 runs (142 atoms): 245 to 376 s each on 16 vCPUs (AMD EPYC 9755).", "screened hybrid single point in our DFT code (144 atoms): 35 s on one H200.", "screened hybrid single point with a search for a lower electronic state in our DFT code, 5 runs (142 atoms): 40 to 106 s each on one H100.", "rev-vdW-DF2 single point in our DFT code (144 atoms): 43 s on 16 vCPUs (AMD EPYC).", "rev-vdW-DF2 relaxation with a search for a lower electronic state in our DFT code, 5 runs (142 atoms): 118 to 348 s each on 16 vCPUs (AMD EPYC 9755).", "r²SCAN+rVV10 spin–orbit single point in our DFT code (144 atoms): 12 s on one H200.", "r²SCAN+rVV10 spin–orbit single point with a search for a lower electronic state in our DFT code, 5 runs (142 atoms): 12 to 39 s each on one H100.", "r²SCAN+rVV10 single point in our DFT code (256 atoms): 74 s on 32 vCPUs (AMD EPYC).", "r²SCAN+rVV10 relaxation in our DFT code, 5 runs (254 atoms): 16 to 26 s each on one H100."]}